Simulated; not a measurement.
{"formula": "Ba3SrCa3", "space_group": "P6/mmm", "property": "magnetic ground state among collinear orders", "method": {"name": "r²SCAN", "program": "dft", "known_error": "On metals with no moment on V to Ni or in an f shell in our tests, it told rightly whether a magnet has a net moment or is an antiferromagnet in 4 of 7, gave moments to 7 of 18 that have no magnetic order, and made weak magnets' moments several times too large. Its competing phases and elements may have used any of our builds. Put on one zero, their energies agreed within 0.13 meV per atom in nine of ten, but about one magnetic run in fifty ended in another state."}, "notes": ["The moments are spins alone, and a site's is that within a sphere whose radius is about 0.4 of its atom's shortest bond.", "A label such as Ba1 counts that element's sites, in the structure's order."], "caution": "Some of these results are doubtful; see the notes after them.", "values": {"magnetic_order": "ferrimagnetic", "kind_of_order_is_decided_in_this_method": false, "net_moment_μB_per_formula_unit": 0.13, "magnetisation_T": 0.004, "site_moments_μB": {"Ba1": [0.2, 0.08], "Ba2": [-0.07, -0.15], "Ba3": 0.14, "Sr": -0.09}, "spin_polarisation_at_fermi_level_percent": -4, "list_of_orders": [{"order": "the ground state's order (spins opposed in all of the Ba2–Ba3 pairs at 7.37 Å)", "energy_meV_per_magnetic_atom": -56}, {"order": "parallel spins", "energy_meV_per_magnetic_atom": -55}, {"order": "spins opposed in none of the Ba1–Ba1 pairs at 4.41 Å, none of the Ba2–Ba2 pairs at 4.41 Å and all of the Ba2–Ba3 pairs at 7.37 Å", "energy_meV_per_magnetic_atom": -20}, {"order": "another order", "energy_meV_per_magnetic_atom": 0}]}, "structure": {"cell": {"a": 7.652, "c": 15.611}, "sites": [["Ba", "2c", "1/3", "2/3", 0], ["Ba", "2d", "1/3", "2/3", 0.5], ["Ba", "2e", 0, 0, 0.1237], ["Sr", "2e", 0, 0, 0.3774], ["Ca", "6i", 0.5, 0, 0.2544]], "relaxed_in": "r²SCAN", "starting_structure": "a calculated one from the Alexandria database"}, "ground_state": {"method": "r²SCAN", "program": "dft", "energy_above_hull_meV_per_atom": 20}, "notes_on_the_results": {"notes": ["Another order lies about as low in the rougher runs, and the net moment is small, so the kind of order isn't decided.", "By their coarse meshes of k-points, the list's energies can be several meV off.", "The polarisation is averaged over about 0.1 eV, and is negative since it favours the minority spin.", "Spins are parallel out to 4.82 Å, and opposed in all of the Ba2–Ba3 pairs at 7.35 Å and in none of the Ba1–Ba1 pairs at 7.65 Å. DFT often gives a metal weak moments that the real one lacks, so this one's may not be real.", "This is the lowest state found from 17 collinear starts. The list's distances and energies, per magnetic atom, are from rougher runs with fewer k-points, on the structure relaxed from parallel spins. With the two compared states relaxed and with the full k-points, this state lies 64 meV per magnetic atom below the state that parallel spins led to. Some spins of a parallel start turned over by themselves, so there is no relaxed parallel state to compare with. The list leaves out further states, from −20 up. The atoms that count as magnetic here are 2/3 of the Ba."]}}